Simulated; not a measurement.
{"formula": "HgZn2Se3", "space_group": "Cc", "property": "point defect", "of": {"defect": "Zn on Hg's site"}, "method": {"name": "r²SCAN+rVV10 supercell at one k-point, searched from several starting structures in PBEsol, corrected for its size, and set against HSE06's band edges", "program": "VASP 6.6.1, with our DFT code for the band edges and the permittivity, and pydefect 0.10.1 for the correction", "known_error": "This sort of defect wasn't checked systematically, but donors' levels deeper than 0.1 eV were 0.4 eV from measured ones on average, and anion vacancies' 0.6 eV; formation energies were 0.5 eV off for Schottky and Frenkel pairs, nearly all in halides, and a like calculation of neutral oxygen vacancies was 0.8 eV off."}, "notes": ["Charges from +2 to −2 were calculated, in a supercell of 48 atoms whose images lie 10.8 Å apart. There, at one mean-value k-point, away from Γ, VASP relaxed 17 defect structures with PBEsol, and then, with r²SCAN+rVV10, the best at each charge that the defect held. A relaxation stops, often at its first step in the second functional, once it is predicted to gain under 4 meV more in the first or 8 meV in the second, and that gain is counted. One that runs out of steps may have up to 50 meV left. The size correction (after Kumagai and Oba) uses a static permittivity of 12.6 to 13.4 by axis.", "An electron that might trap itself beside it wasn't sought. Only the nearest neighbours are listed, so longer bonds may be left out.", "The remaining notes are on the crystal's structure and ground state.", "Without spin–orbit coupling, a narrow gap in r²SCAN+rVV10 of a compound of Sb, Te, Hg or Tl can be too wide as well as too narrow.", "With spin–orbit coupling a gap in r²SCAN+rVV10 is usually too narrow, so it needn't be nearer the real one than the gap without."], "caution": "Some of these results are doubtful; see the notes after them.", "structure": {"cell": {"a": 7.094, "b": 12.335, "c": 7.073, "beta": 109.09}, "sites": [["Hg", "4a", 0, 0.0873, 0], ["Zn", "4a", 0.0025, 0.417, 0.0037], ["Zn", "4a", 0.0034, 0.2545, 0.5056], ["Se", "4a", 0.1055, 0.4184, 0.3698], ["Se", "4a", 0.1379, 0.2629, 0.8726], ["Se", "4a", 0.1405, 0.0947, 0.3961]], "relaxed_in": "r²SCAN+rVV10", "starting_structure": "a calculated one from the Alexandria database"}, "values": {"host_band_gap_eV": 1.44, "stable_charges": [0], "transition_levels": [], "formation_energy_with_fermi_level_at_valence_band_top_eV": {"0": 0.0}, "formation_energy_with_fermi_level_in_mid_gap_eV": 0.0, "growth_for_these_energies": {"favours_the_defect": "most", "chemical_potentials_from_elements_at_0_K_eV": {"Zn": -1.15, "Hg": 0.0}, "in_equilibrium_with": ["the phases into which the crystal would decompose, in its place", "solid HgSe from the Materials Project", "solid ZnSe from the Materials Project"]}}, "ground_state": {"method": "r²SCAN+rVV10", "program": "our DFT code", "energy_above_hull_meV_per_atom": 15, "magnetic_order": "none"}, "notes_on_the_results": {"notes": ["Aligned by the mean electrostatic potential, HSE06's valence-band top lies 0.29 eV below r²SCAN+rVV10's, and its conduction-band bottom 0.28 eV above r²SCAN+rVV10's, whose gap is 0.87 eV with the supercell's settings. These values leave out spin–orbit coupling, which narrows the ground state's gap by 0.11 eV. Unless it is said below, a deep level stays put while those edges move, so its depth changes by that edge's shift.", "The defect is neutral at every Fermi level, with no level in the gap.", "At a charge of 0, it has 4 Se at 2.47 to 2.49 Å, where Hg had 4 Se at 2.65 Å.", "These energies put the crystal 15 meV per atom above its competing phases of other formulas, which is within the functional's error, so it is taken as level with them, which narrows the chemical potentials' range or fixes them.", "With the Fermi level at the valence-band top, the formation energy is 1.25 eV at a charge of +2. By these runs that charge is never stable, and in a larger cell the defect may not keep it."]}, "run_times": {"this_property": ["Our DFT code, r²SCAN single point, 2 runs (12 atoms): 14 s (36 k-points) and 34 s (135 k-points) on 4 vCPUs (AMD EPYC).", "Our DFT code, r²SCAN single point with band energies (12 atoms, 100 k-points, bands at 150 k-points): 22 s on 16 vCPUs (AMD EPYC).", "Our DFT code, r²SCAN single point with band energies, 2 runs (12 atoms): 22 s (4×4×4 k-mesh, bands at 4 k-points) and 26 s (100 k-points, bands at 5 k-points) on 4 vCPUs (AMD EPYC).", "Our DFT code, HSE06 single point (12 atoms, 4×4×4 k-mesh): 2.6 min on 16 vCPUs (AMD EPYC).", "Our DFT code, r²SCAN DFPT Γ-point phonons, permittivity and Born charges with their ground state (12 atoms, 100 k-points, further k-points of its own for the field's response): 3.1 min on 16 vCPUs (AMD EPYC).", "pydefect, finite-size charge corrections, 14 runs: 2 to 3 s each on 4 vCPUs, summing to 31 s.", "Its runs, timed or not, include those on the perfect crystal, and any on an element, but not those behind its hull of competing phases."]}}